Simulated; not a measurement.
{"formula": "CsBa2Mn2F11", "space_group": "I4/mmm", "property": "Bader charges", "method": {"name": "r²SCAN+U (U = 1.7 eV on Mn), with Bader's analysis of the density", "program": "our DFT code", "known_error": "In our tests on over 100 crystals, our DFT code's and VASP's mean charges of an element differed by 0.01 e in the median, and by about 0.3 e at most, in perchlorates, where our DFT code's match a calculation with all the electrons."}, "notes": ["Sites are numbered by element in the order of the structure's list, and are given only where an element's atoms differ by 0.05 e or more.", "A Bader charge is not an oxidation state: in a salt it's usually smaller, and in an alloy it also counts how the atoms share the space.", "Our own script averages the atoms' charges, and gives any maximum of the density on a bond between two like atoms of a non-metal or metalloid to those atoms.", "The remaining notes are on the crystal's structure and ground state.", "In our tests on five chlorides and bromides, the gap in r²SCAN with a U was up to 1.5 eV too narrow. We have tested no fluoride, whose gap may be several eV too narrow.", "r²SCAN+U can choose the wrong magnetic order, or give one to a crystal that really has none."], "structure": {"cell": {"a": 5.772, "c": 16.576}, "sites": [["Cs", "2a", 0, 0, 0], ["Ba", "4d", 0, 0.5, 0.25], ["Mn", "4e", 0, 0, 0.3781], ["F", "2b", 0, 0, 0.5], ["F", "4e", 0, 0, 0.2488], ["F", "16m", 0.2275, 0.2275, 0.3662]], "relaxed_in": "r²SCAN+U (U = 1.7 eV on Mn)", "starting_structure": "a calculated one, made by putting other elements into a structure from the Materials Project or the Crystallography Open Database and relaxing it with the learned potential PET-OMat"}, "values": {"mean_charges_e": {"Cs": 0.96, "Ba": 1.74, "Mn": 2.02, "F": -0.77}, "charges_of_unlike_sites_e": {"F1": -0.8, "F2": -0.83, "F3": -0.75}, "mean_basin_volumes_Å3": {"Cs": 37.4, "Ba": 22.6, "Mn": 7.5, "F": 15.0}}, "ground_state": {"method": "r²SCAN+U", "program": "our DFT code", "energy_above_hull_meV_per_atom": 8, "magnetic_order": "antiferromagnetic"}, "notes_on_the_results": {"notes": ["The basins leave out 5% of the cell, where the density is under 0.001 electrons per bohr³."]}, "run_times": {"this_property": ["Our DFT code, r²SCAN+U single point with Bader charges (32 atoms, 100 k-points, spin-polarised): 91 s on 16 vCPUs (Intel Xeon)."]}}